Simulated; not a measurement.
{"formula": "Cd3BeTe4", "space_group": "P-43m", "property": "point defect", "of": {"defect": "Li on Cd's site"}, "method": {"name": "r²SCAN+rVV10 supercell at one k-point, searched from several starting structures in PBEsol, corrected for its size, and set against HSE06's band edges", "program": "VASP 6.6.1, with our DFT code for the band edges and the permittivity, and pydefect 0.10.1 for the correction", "known_error": "Twenty-four acceptors' levels were 0.26 eV from measured ones on average, and mostly too deep; formation energies were 0.5 eV off for Schottky and Frenkel pairs, nearly all in halides, and a like calculation of neutral oxygen vacancies was 0.8 eV off."}, "notes": ["Charges from +1 to −1 were calculated, in a supercell of 48 atoms whose images lie 10.9 Å apart. There, at one mean-value k-point, away from Γ, VASP relaxed nine defect structures with PBEsol, and then, with r²SCAN+rVV10, the best at each charge that the defect held. A relaxation stops, often at its first step in the second functional, once it is predicted to gain under 4 meV more in the first or 8 meV in the second, and that gain is counted. One that runs out of steps may have up to 50 meV left. The size correction (after Kumagai and Oba) uses a static permittivity of 10.2.", "Only the nearest neighbours are listed, so longer bonds may be left out.", "The remaining notes are on the crystal's structure and ground state.", "The gap in r²SCAN+rVV10 is typically 20 to 30% too narrow, by our tests.", "With spin–orbit coupling a gap in r²SCAN+rVV10 is usually too narrow, so it needn't be nearer the real one than the gap without."], "values": {"host_band_gap_eV": 2.1, "stable_charges": [0, -1], "transition_levels": [{"charges": "0/-1", "above_valence_band_eV": 0.13, "below_conduction_band_eV": 1.97, "kind": "shallow acceptor"}], "formation_energy_with_fermi_level_at_valence_band_top_eV": {"+1": 1.4, "0": 0.85, "-1": 0.98}, "formation_energy_with_fermi_level_in_mid_gap_eV": -0.07, "growth_for_these_energies": {"favours_the_defect": "most", "chemical_potentials_from_elements_at_0_K_eV": {"Li": -1.77, "Cd": -1.03}, "in_equilibrium_with": ["the phases into which the crystal would decompose, in its place", "elemental Te", "solid CdTe from the Materials Project", "solid Li₂Te from the Materials Project"]}}, "structure": {"cell": {"a": 6.294}, "sites": [["Cd", "3c", 0, 0.5, 0.5], ["Be", "1a", 0, 0, 0], ["Te", "4e", 0.2278, 0.2278, 0.2278]], "relaxed_in": "r²SCAN+rVV10", "starting_structure": "a calculated one, made by putting other elements into a structure from the Materials Project or the Crystallography Open Database and relaxing it with the learned potential PET-OMat"}, "ground_state": {"method": "r²SCAN+rVV10", "program": "our DFT code", "energy_above_hull_meV_per_atom": 30, "magnetic_order": "none"}, "notes_on_the_results": {"notes": ["Aligned by the mean electrostatic potential, HSE06's valence-band top lies 0.22 eV below r²SCAN+rVV10's, and its conduction-band bottom 0.16 eV above r²SCAN+rVV10's, whose gap is 1.71 eV with the supercell's settings. These values leave out spin–orbit coupling, which narrows the ground state's gap by 0.26 eV. Unless it is said below, a deep level stays put while those edges move, so its depth changes by that edge's shift.", "The level (0/−1) is shallow: no deeper state of its hole was found by a search that began in PBEsol, and a hydrogen-like model with a calculated band mass of 0.98 free-electron masses binds it by roughly 0.13 eV. No positive state was found to be stable in the gap (though the crossing (+1/−1) lies only 0.21 eV inside the valence band).", "At a charge of −1, it has 4 Te at 2.72 Å, where Cd had 4 Te at 2.82 Å.", "At a charge of +1 it or the atoms near it can rearrange, but the best such structure that was found misses being stable by 0.55 eV where it comes nearest: it has 4 Te at 2.60 to 2.77 Å, where Cd had 4 Te at 2.82 Å, and lies 0.5 Å off the site, and 2 Te atoms have moved 0.8 Å off their sites, and two Te have formed a bond of 2.89 Å.", "These energies put the crystal 30 meV per atom above its competing phases of other formulas, which is within the functional's error, so it is taken as level with them, which narrows the chemical potentials' range or fixes them.", "With the Fermi level less than 1.12 eV below the conduction-band bottom its energy is below zero, so it would form until it had pushed the Fermi level back."]}, "run_times": {"this_property": ["Our DFT code, r²SCAN single point, 2 runs (8 atoms): 6 s (54 k-points) and 12 s (256 k-points) on 4 vCPUs (AMD EPYC).", "Our DFT code, r²SCAN single point with band energies, 2 runs (8 atoms, 54 k-points): 6 s (bands at 8 k-points) and 7 s (bands at 19 k-points) on 4 vCPUs (AMD EPYC).", "Our DFT code, HSE06 single point with band energies (8 atoms, 54 k-points, bands at 2 k-points): 37 s on 16 vCPUs (AMD EPYC).", "Our DFT code, r²SCAN single point with band energies (8 atoms, 5×5×5 k-mesh, bands at 4 k-points): 9 s on 4 vCPUs (AMD EPYC).", "Our DFT code, r²SCAN DFPT Γ-point phonons, permittivity and Born charges with their ground state (8 atoms, 54 k-points, 6×6×6 k-mesh for the density and further k-points of its own for the field's response): 1.8 min on 4 vCPUs (AMD EPYC).", "pydefect, finite-size charge corrections, 9 runs: 2 to 4 s each on 4 vCPUs (AMD EPYC), summing to 26 s.", "Its runs, timed or not, include those on the perfect crystal, and any on an element, but not those behind its hull of competing phases."]}}